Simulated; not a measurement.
{"formula": "Ba2InSn8", "space_group": "P-1", "property": "relaxed structure and formation energy", "method": {"name": "r²SCAN", "program": "dft", "known_error": "On alloys and other crystals with few anions or none in our tests, it missed measured formation enthalpies by 0.05 eV per atom and volumes by 1.5% on average. Its competing phases and elements may have used any of our builds. Put on one zero, their energies agreed within 0.13 meV per atom in nine of ten, but about one magnetic run in fifty ended in another state."}, "notes": ["The values with spin–orbit coupling rest on a further run, with no atom moved. All the others leave it out.", "The hull is built from a list of measured and predicted phases of these elements, in the same method. Most of those were relaxed by a learned potential and then loosely by DFT, which in a few left the potential's cell as it was.", "The states at the Fermi level are averaged over about 0.1 eV.", "A label such as Sn1 counts that element's sites, in the structure's order.", "The formation energy is relative to bcc Ba, tetragonal In and grey Sn.", "Our list of phases has no other structure of this formula, so none was compared.", "r²SCAN puts grey tin, the reference for Sn, about 0.1 eV per atom too far below white tin, the metal (against the real difference in Mehl et al., arXiv:2010.07168). So a metal's formation energy can be about 0.1 eV too high for each Sn atom, as our fit to measured intermetallics also finds, with a wide scatter. That changes its energy above the hull only where elemental Sn is a competing phase."], "caution": "Some of these results are doubtful; see the notes after them.", "structure": {"cell": {"a": 6.767, "b": 7.006, "c": 9.209, "alpha": 73.05, "beta": 87.05, "gamma": 57.83}, "sites": [["Ba", "2i", 0.2413, 0.1961, 0.6532], ["In", "1a", 0, 0, 0], ["Sn", "2i", 0.0579, 0.1745, 0.2644], ["Sn", "2i", 0.3194, 0.717, 0.5343], ["Sn", "2i", 0.3055, 0.4424, 0.2111], ["Sn", "2i", 0.4852, 0.2325, 0.9661]], "relaxed_in": "r²SCAN", "before_relaxation": {"source": "a calculated one from the Alexandria database", "space_group": "P-1", "cell": {"a": 6.664, "b": 6.768, "c": 9.31, "alpha": 71.48, "beta": 86.13, "gamma": 60.95}, "sites": [["Ba", "2i", 0.2585, 0.1737, 0.6518], ["In", "1a", 0, 0, 0], ["Sn", "2i", 0.0149, 0.2592, 0.2341], ["Sn", "2i", 0.2754, 0.7429, 0.4961], ["Sn", "2i", 0.3298, 0.4829, 0.2398], ["Sn", "2i", 0.4136, 0.2621, 0.9814]]}}, "values": {"formation_energy_eV_per_atom": -0.293, "energy_above_hull_meV_per_atom": 97, "cohesive_energy_eV_per_atom": 3.25, "band_gap_eV": 0.0, "states_at_fermi_level_per_eV_per_atom": 0.34, "unenhanced_sommerfeld_coefficient_mJ_per_K2_per_mol_of_atoms": 0.8, "density_g_per_cm3": 6.34, "volume_Å3_per_atom": 31.87, "magnetic_order": "none", "formation_energy_with_spin_orbit_eV_per_atom": -0.294, "band_gap_with_spin_orbit_eV": 0.0, "states_at_fermi_level_with_spin_orbit_per_eV_per_atom": 0.34, "dimensions_of_bonding": 3, "is_polar": false, "nearest_neighbours_Å": {"Sn–Sn": 2.91, "In–Sn": 2.94, "Ba–Sn": 3.53}, "neighbours": {"Ba": "13 Sn at 3.53 to 4.05 Å, 1 In at 3.75 Å and 1 Ba at 3.99 Å", "In": "6 Sn (2 at 2.94, 2 at 3.15 and 2 at 3.27 Å) and 2 Ba at 3.75 Å", "Sn1": "3 Sn (1 at 2.97, 1 at 3.05 and 1 at 3.06 Å), 1 In at 3.15 Å and 4 Ba at 3.92 to 4.05 Å [3 more Sn at 3.83 to 3.98 Å]", "Sn2": "4 Sn at 2.94 to 3.06 Å and 4 Ba (2 at 3.60, 1 at 3.80 and 1 at 3.92 Å)", "Sn3": "4 Sn at 2.91 to 3.30 Å, 1 In at 3.27 Å and 3 Ba (1 at 3.61, 1 at 3.67 and 1 at 4.03 Å) [1 more Sn at 4.02 Å]", "Sn4": "3 Sn (1 at 2.91, 1 at 3.03 and 1 at 3.30 Å), 1 In at 2.94 Å and 2 Ba at 3.53 and 3.65 Å"}, "lowest_mixture_of_other_formulas": [{"formula": "BaSn2", "space_group": "P-3m1", "share_of_atoms": 0.477, "formation_energy_eV_per_atom": -0.696, "structure_is_from": "the Materials Project"}, {"formula": "Sn", "share_of_atoms": 0.409}, {"formula": "BaIn4", "space_group": "I4/mmm", "share_of_atoms": 0.114, "formation_energy_eV_per_atom": -0.513, "structure_is_from": "the Materials Project"}], "energy_above_that_mixture_meV_per_atom": 97}, "notes_on_the_results": {"notes": ["DFT reaches this structure both by itself and after a learned potential has taken the relaxation's first steps. No distortion of lower symmetry was looked for, except any that an order of spins or orbitals brings, so the crystal may be unstable against one.", "The crystal's relaxation moved far from the starting structure.", "No moments survive from a start with parallel spins."]}, "run_times": {"relaxation_and_ground_state": ["The learned potential PET-MAD, first guess at the structure, which DFT may not use (11 atoms): 12 s on 4 vCPUs (AMD EPYC).", "r²SCAN single point, 2 runs (11 atoms, 32 k-points, spin-polarised): 20 to 25 s each on 4 vCPUs (AMD EPYC).", "r²SCAN single point, 3 runs (11 atoms): from 11 s (120 k-points, light settings) to 19 s (280 k-points) on 16 vCPUs (AMD EPYC), summing to 46 s.", "r²SCAN relaxation, 3 runs (11 atoms): from 15 s (48 k-points, 8 steps) to 43 s (120 k-points, 13 steps) on 16 vCPUs (AMD EPYC), summing to 92 s.", "r²SCAN single point with band energies (11 atoms, 144 k-points, bands at 384 k-points): 31 s on 16 vCPUs (AMD EPYC).", "r²SCAN single point with density of states (11 atoms, 60 k-points, 480-point k-mesh for the density of states): 16 s on 16 vCPUs (AMD EPYC).", "r²SCAN+SOC single point with density of states (11 atoms, 60 k-points, 480-point k-mesh for the density of states): 83 s on 16 vCPUs (AMD EPYC).", "Together these used 75 vCPU-minutes."]}}